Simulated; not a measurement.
{"pair": "H–Kr", "atomic_numbers": [1, 36], "series": ["Short-range repulsion between H and another atom", "Short-range repulsion between Kr and another atom"], "about": "The energy of two neutral atoms as they're pushed together, over that of the separate atoms in the same method. It sets how an ion scatters and slows in plasma etching, sputtering and implantation. Each value is that of the lowest electronic state found with the nuclei at rest. A real collision can be too fast to stay in that state, and can eject electrons, and in a solid the neighbours change the last few eV.", "method": "All-electron calculations in PySCF, spin-unrestricted, with scalar relativity (spin-free X2C), Gaussian nuclei, density fitting and no spin–orbit coupling. The basis is Dyall's uncontracted all-electron triple-zeta one, to which we added even-tempered diffuse functions, and d and f functions in its gaps. It has no counterpoise correction. Of the functionals, r²SCAN is the main one, and only ωB97M-V has a term for dispersion.", "search": "At each distance r²SCAN searched the spins and the numbers of filled σ, π, δ and φ orbitals, in the like double-zeta basis, with real orbitals and the symmetry C2v. It moved one electron at a time, tried the neighbouring distances' configurations and orbitals, and tried opposite spins on the two atoms. The other methods ranked up to twelve of its configurations within 2 eV of its lowest, in that basis. Its own lowest few and each of theirs were then run in the triple-zeta basis, where each method gives its lowest. They all start from r²SCAN's orbitals, so they can miss a state that it puts higher or lacks, as where Hartree–Fock would part the two spins further, or slide into another of the same symmetry. No solution's stability was tested, so one may be a saddle point, and too high. For each free atom, up to eight within 2 eV were run in every method. A d-block atom was also run from every high-spin filling of its s and d orbitals, and of their hybrids. Under about 100 eV, Hartree–Fock then made a like search of its own for the pair, and gives the lower of its two results. MP2 and CCSD(T) weren't run on that search's states.", "correlated_methods": "CCSD(T) is unrestricted MP2 in the triple-zeta basis, plus the difference between CCSD(T) and MP2 in the double-zeta one, without its highest empty orbitals. For the pair it's the lowest over the configurations that are lowest in r²SCAN, ωB97M-V or MP2. A run with an amplitude over 0.6 has broken down, and isn't counted, for the pair or for an atom. CCSD(T) also needs the same Hartree–Fock determinant in both bases. So under 100 eV it isn't given where a jump in the difference between their MP2 correlation energies suggests otherwise, as at about 0.2% of points. MP2 and CCSD(T) correlate the outer 35 of the 37 electrons, and are given only at distances where a gap still lies between those and the rest. In MP2 tests of four heavy pairs that freeze shallow shells, that raised the repulsion by up to 4% at 20 to 110 eV, and by up to 16% at a few eV.", "formulas": "ZBL, Kr–C and Molière aren't calculations of this pair. They're the general screened Coulomb formulas that simulators of sputtering and implantation use, with the last two on Firsov's screening length, as in SDTrimSP's manual (Mutzke et al., report IPP 2019-02).", "numerical_checks": "A sample of 89 pairs was searched again, about twice as widely. Atoms with open d shells are the hardest to search, and there is one such atom in 39 of those pairs, and two in 14. Of the sample's 1845 distances, the second search was over 0.05 eV lower at 5 (at worst by 0.08 eV, for Mg–La at 2.2 Å, or 4% of its energy of 2.11 eV), and the first at 4 (at worst by 0.12 eV, for Br–Zr at 2 Å, or 7.1% of its energy of -1.67 eV). At 24 test geometries of 12 pairs, a much finer grid, exact integrals on the same density, and dropping fewer nearly dependent functions each moved r²SCAN's repulsion by at most 0.004 eV, and at most 0.7%.", "lab_check": "This sort of pair hasn't been checked against measurements, which we have only for pairs of noble gases. Pairs of noble gases missed our check against 26 curves of 14 pairs, which were fitted to the scattering of fast beams between 1954 and 1974, and mostly come from one review (Leonas, Sov. Phys. Usp. 15, 266 (1973)). At the middles of those curves, from 0.4 to 78 eV, r²SCAN's closest approach is off by a mean 5.4% (the mark was 5%, the signed mean is +3.7% and the worst 13%), CCSD(T)'s by 5.4% and the ZBL formula's by 9.7%. In its changes between pairs, of a mean 0.61 Å, r²SCAN is off by 21% (the mark was a third), with the right sign in 219 of the 222 over 0.1 Å.", "free_atoms_in_r²SCAN": {"H": {"spin": 1, "highest_filled_level_eV": -8.03}, "Kr": {"spin": 0, "highest_filled_level_eV": -9.65}}, "energies_eV": [{"distance_Å": 0.05, "r²SCAN": 6967.3, "LDA": 6967.4, "PBE0": 6967.3, "ωB97M-V": 6967.5, "Hartree–Fock": 6967.7, "MP2": 6967.0, "CCSD(T)": 6966.9, "ZBL": 7210.8, "Kr–C": 7250.0, "Molière": 6895.9}, {"distance_Å": 0.07, "r²SCAN": 4367.3, "LDA": 4367.1, "PBE0": 4367.1, "ωB97M-V": 4367.2, "Hartree–Fock": 4367.5, "MP2": 4366.8, "CCSD(T)": 4366.7, "ZBL": 4552.2, "Kr–C": 4561.7, "Molière": 4341.1}, {"distance_Å": 0.1, "r²SCAN": 2565.4, "LDA": 2564.9, "PBE0": 2565.2, "ωB97M-V": 2565.3, "Hartree–Fock": 2565.7, "MP2": 2564.8, "CCSD(T)": 2564.7, "ZBL": 2689.1, "Kr–C": 2678.8, "Molière": 2556.9}, {"distance_Å": 0.125, "r²SCAN": 1790.6, "LDA": 1790.0, "PBE0": 1790.4, "ωB97M-V": 1790.5, "Hartree–Fock": 1790.9, "MP2": 1790.0, "CCSD(T)": 1789.9, "ZBL": 1887.5, "Kr–C": 1872.6, "Molière": 1790.9}, {"distance_Å": 0.15, "r²SCAN": 1304.2, "LDA": 1303.6, "PBE0": 1304.0, "ωB97M-V": 1304.1, "Hartree–Fock": 1304.3, "MP2": 1303.6, "CCSD(T)": 1303.5, "ZBL": 1389.9, "Kr–C": 1375.5, "Molière": 1317.4}, {"distance_Å": 0.2, "r²SCAN": 749.8, "LDA": 749.5, "PBE0": 749.7, "ωB97M-V": 749.7, "Hartree–Fock": 749.8, "MP2": 749.2, "CCSD(T)": 749.1, "ZBL": 826.8, "Kr–C": 818.2, "Molière": 786.5}, {"distance_Å": 0.25, "r²SCAN": 468.6, "LDA": 468.4, "PBE0": 468.6, "ωB97M-V": 468.6, "Hartree–Fock": 468.7, "MP2": 468.1, "CCSD(T)": 468.0, "ZBL": 532.7, "Kr–C": 529.9, "Molière": 513.5}, {"distance_Å": 0.3, "r²SCAN": 314.5, "LDA": 314.2, "PBE0": 314.5, "ωB97M-V": 314.5, "Hartree–Fock": 314.8, "MP2": 314.0, "CCSD(T)": 314.0, "ZBL": 361.7, "Kr–C": 362.6, "Molière": 356.6}, {"distance_Å": 0.35, "r²SCAN": 223.5, "LDA": 222.9, "PBE0": 223.5, "ωB97M-V": 223.5, "Hartree–Fock": 223.9, "MP2": 223.1, "CCSD(T)": 223.1, "ZBL": 255.2, "Kr–C": 258.0, "Molière": 258.9}, {"distance_Å": 0.4, "r²SCAN": 165.4, "LDA": 164.6, "PBE0": 165.3, "ωB97M-V": 165.4, "Hartree–Fock": 166.0, "MP2": 165.0, "CCSD(T)": 165.0, "ZBL": 185.5, "Kr–C": 188.9, "Molière": 194.4}, {"distance_Å": 0.45, "r²SCAN": 125.4, "LDA": 124.6, "PBE0": 125.4, "ωB97M-V": 125.5, "Hartree–Fock": 126.2, "MP2": 125.1, "CCSD(T)": 125.2, "ZBL": 138.1, "Kr–C": 141.5, "Molière": 149.8}, {"distance_Å": 0.5, "r²SCAN": 96.41, "LDA": 95.61, "PBE0": 96.43, "ωB97M-V": 96.51, "Hartree–Fock": 97.29, "MP2": 96.16, "CCSD(T)": 96.21, "ZBL": 104.8, "Kr–C": 107.9, "Molière": 117.7}, {"distance_Å": 0.6, "r²SCAN": 58.06, "LDA": 57.34, "PBE0": 58.07, "ωB97M-V": 58.12, "Hartree–Fock": 58.87, "MP2": 57.85, "CCSD(T)": 57.88, "ZBL": 63.41, "Kr–C": 65.58, "Molière": 75.85}, {"distance_Å": 0.7, "r²SCAN": 35.53, "LDA": 34.9, "PBE0": 35.53, "ωB97M-V": 35.56, "Hartree–Fock": 36.2, "MP2": 35.33, "CCSD(T)": 35.33, "ZBL": 40.3, "Kr–C": 41.73, "Molière": 50.84}, {"distance_Å": 0.8, "r²SCAN": 22.23, "LDA": 21.63, "PBE0": 22.2, "ωB97M-V": 22.23, "Hartree–Fock": 22.77, "MP2": 22.02, "CCSD(T)": 22.0, "ZBL": 26.6, "Kr–C": 27.53, "Molière": 34.99}, {"distance_Å": 0.9, "r²SCAN": 14.38, "LDA": 13.78, "PBE0": 14.32, "ωB97M-V": 14.38, "Hartree–Fock": 14.85, "MP2": 14.19, "CCSD(T)": 14.14, "ZBL": 18.08, "Kr–C": 18.69, "Molière": 24.54}, {"distance_Å": 1.0, "r²SCAN": 9.656, "LDA": 9.071, "PBE0": 9.633, "ωB97M-V": 9.721, "Hartree–Fock": 10.21, "MP2": 9.591, "CCSD(T)": 9.522, "ZBL": 12.57, "Kr–C": 12.99, "Molière": 17.45}, {"distance_Å": 1.1, "r²SCAN": 6.696, "LDA": 6.163, "PBE0": 6.724, "ωB97M-V": 6.83, "Hartree–Fock": 7.485, "MP2": 6.825, "CCSD(T)": 6.746, "ZBL": 8.912, "Kr–C": 9.198, "Molière": 12.54}, {"distance_Å": 1.2, "r²SCAN": 4.777, "LDA": 4.294, "PBE0": 4.831, "ωB97M-V": 4.948, "Hartree–Fock": 5.726, "MP2": 5.002, "CCSD(T)": 4.938, "ZBL": 6.418, "Kr–C": 6.617, "Molière": 9.089}, {"distance_Å": 1.3, "r²SCAN": 3.478, "LDA": 3.039, "PBE0": 3.54, "ωB97M-V": 3.663, "Hartree–Fock": 4.419, "MP2": 3.739, "CCSD(T)": 3.665, "ZBL": 4.686, "Kr–C": 4.821, "Molière": 6.636}, {"distance_Å": 1.4, "r²SCAN": 2.555, "LDA": 2.164, "PBE0": 2.625, "ωB97M-V": 2.749, "Hartree–Fock": 3.429, "MP2": 2.825, "CCSD(T)": 2.742, "ZBL": 3.464, "Kr–C": 3.549, "Molière": 4.875}, {"distance_Å": 1.5, "r²SCAN": 1.88, "LDA": 1.538, "PBE0": 1.961, "ωB97M-V": 2.083, "Hartree–Fock": 2.673, "MP2": 2.147, "CCSD(T)": 2.063, "ZBL": 2.588, "Kr–C": 2.635, "Molière": 3.599}, {"distance_Å": 1.6, "r²SCAN": 1.378, "LDA": 1.084, "PBE0": 1.471, "ωB97M-V": 1.589, "Hartree–Fock": 2.09, "MP2": 1.637, "CCSD(T)": 1.558, "ZBL": 1.953, "Kr–C": 1.971, "Molière": 2.669}, {"distance_Å": 1.8, "r²SCAN": 0.728, "LDA": 0.513, "PBE0": 0.836, "ωB97M-V": 0.94, "Hartree–Fock": 1.278, "MP2": 0.956, "CCSD(T)": 0.893, "ZBL": 1.144, "Kr–C": 1.122, "Molière": 1.485}, {"distance_Å": 2.0, "r²SCAN": 0.375, "LDA": 0.216, "PBE0": 0.479, "ωB97M-V": 0.565, "Hartree–Fock": 0.775, "MP2": 0.552, "CCSD(T)": 0.509, "ZBL": 0.692, "Kr–C": 0.649, "Molière": 0.836}, {"distance_Å": 2.2, "r²SCAN": 0.187, "LDA": 0.066, "PBE0": 0.273, "ωB97M-V": 0.344, "Hartree–Fock": 0.462, "MP2": 0.31, "CCSD(T)": 0.283, "ZBL": 0.431, "Kr–C": 0.381, "Molière": 0.476}, {"distance_Å": 2.4, "r²SCAN": 0.088, "LDA": -0.004, "PBE0": 0.154, "ωB97M-V": 0.212, "Hartree–Fock": 0.271, "MP2": 0.167, "CCSD(T)": 0.151, "ZBL": 0.275, "Kr–C": 0.226, "Molière": 0.273}, {"distance_Å": 2.6, "r²SCAN": 0.036, "LDA": -0.034, "PBE0": 0.085, "ωB97M-V": 0.132, "Hartree–Fock": 0.156, "MP2": 0.085, "CCSD(T)": 0.075, "ZBL": 0.18, "Kr–C": 0.135, "Molière": 0.158}], "closest_approach": {"about": "The turning point of a head-on collision with that energy in the centre-of-mass frame, by interpolating each method's energies.", "values": [{"energy_eV": 1, "distance_Å": {"r²SCAN": 1.701, "LDA": 1.622, "PBE0": 1.736, "ωB97M-V": 1.776, "Hartree–Fock": 1.899, "MP2": 1.783, "CCSD(T)": 1.759, "ZBL": 1.852, "Kr–C": 1.842, "Molière": 1.937}, "formulas'_errors_in_%_of_r²SCAN's_distance": {"ZBL": 8.9, "Kr–C": 8.3, "Molière": 13.9}, "of_the_methods_but_Hartree–Fock": {"spread_in_%_of_r²SCAN's_distance": 9.5, "against_ZBL": "all stop the atoms closer together"}}, {"energy_eV": 3, "distance_Å": {"r²SCAN": 1.348, "LDA": 1.304, "PBE0": 1.355, "ωB97M-V": 1.369, "Hartree–Fock": 1.453, "MP2": 1.378, "CCSD(T)": 1.369, "ZBL": 1.449, "Kr–C": 1.456, "Molière": 1.561}, "formulas'_errors_in_%_of_r²SCAN's_distance": {"ZBL": 7.5, "Kr–C": 8.0, "Molière": 15.8}, "of_the_methods_but_Hartree–Fock": {"spread_in_%_of_r²SCAN's_distance": 5.5, "against_ZBL": "all stop the atoms closer together"}}, {"energy_eV": 10, "distance_Å": {"r²SCAN": 0.991, "LDA": 0.976, "PBE0": 0.99, "ωB97M-V": 0.992, "Hartree–Fock": 1.006, "MP2": 0.989, "CCSD(T)": 0.987, "ZBL": 1.066, "Kr–C": 1.075, "Molière": 1.17}, "formulas'_errors_in_%_of_r²SCAN's_distance": {"ZBL": 7.6, "Kr–C": 8.5, "Molière": 18.1}, "of_the_methods_but_Hartree–Fock": {"spread_in_%_of_r²SCAN's_distance": 1.7, "against_ZBL": "all stop the atoms closer together"}}, {"energy_eV": 30, "distance_Å": {"r²SCAN": 0.735, "LDA": 0.731, "PBE0": 0.735, "ωB97M-V": 0.736, "Hartree–Fock": 0.74, "MP2": 0.734, "CCSD(T)": 0.734, "ZBL": 0.77, "Kr–C": 0.779, "Molière": 0.843}, "formulas'_errors_in_%_of_r²SCAN's_distance": {"ZBL": 4.7, "Kr–C": 5.9, "Molière": 14.6}, "of_the_methods_but_Hartree–Fock": {"spread_in_%_of_r²SCAN's_distance": 0.6, "against_ZBL": "all stop the atoms closer together"}}, {"energy_eV": 100, "distance_Å": {"r²SCAN": 0.493, "LDA": 0.4915, "PBE0": 0.493, "ωB97M-V": 0.4932, "Hartree–Fock": 0.4947, "MP2": 0.4925, "CCSD(T)": 0.4926, "ZBL": 0.509, "Kr–C": 0.515, "Molière": 0.536}, "formulas'_errors_in_%_of_r²SCAN's_distance": {"ZBL": 3.2, "Kr–C": 4.4, "Molière": 8.7}, "of_the_methods_but_Hartree–Fock": {"spread_in_%_of_r²SCAN's_distance": 0.3, "against_ZBL": "all stop the atoms closer together"}}, {"energy_eV": 300, "distance_Å": {"r²SCAN": 0.3065, "LDA": 0.3063, "PBE0": 0.3065, "ωB97M-V": 0.3065, "Hartree–Fock": 0.3066, "MP2": 0.3063, "CCSD(T)": 0.3063, "ZBL": 0.3262, "Kr–C": 0.3272, "Molière": 0.3262}, "formulas'_errors_in_%_of_r²SCAN's_distance": {"ZBL": 6.4, "Kr–C": 6.8, "Molière": 6.4}, "of_the_methods_but_Hartree–Fock": {"spread_in_%_of_r²SCAN's_distance": 0.1, "against_ZBL": "all stop the atoms closer together"}}, {"energy_eV": 1000, "distance_Å": {"r²SCAN": 0.1728, "LDA": 0.1728, "PBE0": 0.1728, "ωB97M-V": 0.1728, "Hartree–Fock": 0.1728, "MP2": 0.1728, "CCSD(T)": 0.1728, "ZBL": 0.1806, "Kr–C": 0.1795, "Molière": 0.1754}, "formulas'_errors_in_%_of_r²SCAN's_distance": {"ZBL": 4.5, "Kr–C": 3.8, "Molière": 1.5}, "of_the_methods_but_Hartree–Fock": {"spread_in_%_of_r²SCAN's_distance": 0.0, "against_ZBL": "all stop the atoms closer together"}}, {"energy_eV": 3000, "distance_Å": {"r²SCAN": 0.0903, "LDA": 0.0903, "PBE0": 0.0903, "ωB97M-V": 0.0903, "Hartree–Fock": 0.0903, "MP2": 0.0903, "CCSD(T)": 0.0903, "ZBL": 0.0931, "Kr–C": 0.0929, "Molière": 0.0901}, "formulas'_errors_in_%_of_r²SCAN's_distance": {"ZBL": 3.1, "Kr–C": 2.9, "Molière": -0.2}, "of_the_methods_but_Hartree–Fock": {"spread_in_%_of_r²SCAN's_distance": 0.0, "against_ZBL": "all stop the atoms closer together"}}]}, "momentum_transfer_cross_section": {"about": "The classical scattering integral of 1 − cos θ over the impact area, at that energy in the centre-of-mass frame, by our own quadrature. A calculated curve counts only where it's positive, so the pair's attraction is left out. The nuclear stopping is the energy that the moving atom loses to one at rest, integrated over the impact area, and so is that area times half its loss in a head-on collision. It's for the elements' mean masses, and leaves out electronic stopping.", "values": [{"energy_eV": 100, "area_Å²": {"r²SCAN": 1.01, "LDA": 1.01, "PBE0": 1.01, "ωB97M-V": 1.01, "Hartree–Fock": 1.02, "MP2": 1.01, "CCSD(T)": 1.01, "ZBL": 1.08, "Kr–C": 1.11, "Molière": 1.26}, "formulas'_errors_in_%_of_r²SCAN's_area": {"ZBL": 6.8, "Kr–C": 9.4, "Molière": 23.7}, "nuclear_stopping": {"H on Kr": {"energy_in_the_laboratory_eV": 101, "eV_Å²": {"r²SCAN": 2.41, "ZBL": 2.58}}, "Kr on H": {"energy_in_the_laboratory_eV": 8413, "eV_Å²": {"r²SCAN": 201.0, "ZBL": 214.0}}}}, {"energy_eV": 300, "area_Å²": {"r²SCAN": 0.433, "LDA": 0.432, "PBE0": 0.433, "ωB97M-V": 0.433, "Hartree–Fock": 0.434, "MP2": 0.432, "CCSD(T)": 0.432, "ZBL": 0.476, "Kr–C": 0.483, "Molière": 0.503}, "formulas'_errors_in_%_of_r²SCAN's_area": {"ZBL": 9.8, "Kr–C": 11.5, "Molière": 16.0}, "nuclear_stopping": {"H on Kr": {"energy_in_the_laboratory_eV": 304, "eV_Å²": {"r²SCAN": 3.09, "ZBL": 3.39}}, "Kr on H": {"energy_in_the_laboratory_eV": 25240, "eV_Å²": {"r²SCAN": 257.0, "ZBL": 282.0}}}}, {"energy_eV": 1000, "area_Å²": {"r²SCAN": 0.146, "LDA": 0.146, "PBE0": 0.146, "ωB97M-V": 0.146, "Hartree–Fock": 0.146, "MP2": 0.146, "CCSD(T)": 0.146, "ZBL": 0.163, "Kr–C": 0.162, "Molière": 0.158}, "formulas'_errors_in_%_of_r²SCAN's_area": {"ZBL": 11.5, "Kr–C": 11.1, "Molière": 8.2}, "nuclear_stopping": {"H on Kr": {"energy_in_the_laboratory_eV": 1012, "eV_Å²": {"r²SCAN": 3.47, "ZBL": 3.87}}, "Kr on H": {"energy_in_the_laboratory_eV": 84133, "eV_Å²": {"r²SCAN": 289.0, "ZBL": 322.0}}}}, {"energy_eV": 3000, "area_Å²": {"r²SCAN": 0.0465, "LDA": 0.0465, "PBE0": 0.0465, "ωB97M-V": 0.0465, "Hartree–Fock": 0.0465, "MP2": 0.0464, "CCSD(T)": 0.0464, "ZBL": 0.0501, "Kr–C": 0.0497, "Molière": 0.0473}, "formulas'_errors_in_%_of_r²SCAN's_area": {"ZBL": 7.8, "Kr–C": 7.0, "Molière": 1.8}, "nuclear_stopping": {"H on Kr": {"energy_in_the_laboratory_eV": 3036, "eV_Å²": {"r²SCAN": 3.31, "ZBL": 3.57}}, "Kr on H": {"energy_in_the_laboratory_eV": 252399, "eV_Å²": {"r²SCAN": 275.0, "ZBL": 297.0}}}}]}, "electronic_states": {"about": "In r²SCAN. The screening is the energy as a share of the bare nuclei's repulsion. The spin is the excess of electrons with one spin over those with the other, or 2S. Where S² is well over S(S + 1), the determinant mixes several spin states, and its spin needn't be the true ground state's. Other methods' spins are given where their lowest configuration's differs. A dipole is positive if the second atom's end is. The next configuration's energy is over the lowest's, and is given only where one that was run lies within 1 eV. It has to differ in its numbers of σ, π, δ or φ electrons, or of doubly filled orbitals.", "values": [{"distance_Å": 0.05, "screening": 0.672, "electrons": "17 σ, 16 π, 4 δ", "spin": 1, "S²": 0.75, "highest_filled_level_eV": -2.46, "dipole_D": 0.65, "starts_tried": 5}, {"distance_Å": 0.07, "screening": 0.59, "electrons": "17 σ, 16 π, 4 δ", "spin": 1, "S²": 0.75, "highest_filled_level_eV": -2.46, "dipole_D": 0.65, "starts_tried": 6}, {"distance_Å": 0.1, "screening": 0.495, "electrons": "17 σ, 16 π, 4 δ", "spin": 1, "S²": 0.75, "highest_filled_level_eV": -2.46, "dipole_D": 0.6, "starts_tried": 6}, {"distance_Å": 0.125, "screening": 0.432, "electrons": "17 σ, 16 π, 4 δ", "spin": 1, "S²": 0.75, "highest_filled_level_eV": -2.46, "dipole_D": 0.66, "starts_tried": 6}, {"distance_Å": 0.15, "screening": 0.377, "electrons": "17 σ, 16 π, 4 δ", "spin": 1, "S²": 0.75, "highest_filled_level_eV": -2.46, "dipole_D": 0.79, "starts_tried": 6}, {"distance_Å": 0.2, "screening": 0.289, "electrons": "17 σ, 16 π, 4 δ", "spin": 1, "S²": 0.75, "highest_filled_level_eV": -2.46, "dipole_D": 1.0, "starts_tried": 6}, {"distance_Å": 0.25, "screening": 0.226, "electrons": "17 σ, 16 π, 4 δ", "spin": 1, "S²": 0.75, "highest_filled_level_eV": -2.46, "dipole_D": 1.1, "starts_tried": 6}, {"distance_Å": 0.3, "screening": 0.182, "electrons": "17 σ, 16 π, 4 δ", "spin": 1, "S²": 0.75, "highest_filled_level_eV": -2.46, "dipole_D": 1.22, "starts_tried": 6}, {"distance_Å": 0.35, "screening": 0.151, "electrons": "17 σ, 16 π, 4 δ", "spin": 1, "S²": 0.75, "highest_filled_level_eV": -2.46, "dipole_D": 1.44, "starts_tried": 6}, {"distance_Å": 0.4, "screening": 0.128, "electrons": "17 σ, 16 π, 4 δ", "spin": 1, "S²": 0.75, "highest_filled_level_eV": -2.46, "dipole_D": 1.74, "starts_tried": 6}, {"distance_Å": 0.45, "screening": 0.109, "electrons": "17 σ, 16 π, 4 δ", "spin": 1, "S²": 0.75, "highest_filled_level_eV": -2.46, "dipole_D": 2.09, "starts_tried": 6}, {"distance_Å": 0.5, "screening": 0.093, "electrons": "17 σ, 16 π, 4 δ", "spin": 1, "S²": 0.75, "highest_filled_level_eV": -2.46, "dipole_D": 2.4, "starts_tried": 6}, {"distance_Å": 0.6, "screening": 0.0672, "electrons": "17 σ, 16 π, 4 δ", "spin": 1, "S²": 0.75, "highest_filled_level_eV": -2.45, "dipole_D": 2.77, "starts_tried": 6}, {"distance_Å": 0.7, "screening": 0.048, "electrons": "17 σ, 16 π, 4 δ", "spin": 1, "S²": 0.75, "highest_filled_level_eV": -2.44, "dipole_D": 2.85, "starts_tried": 6}, {"distance_Å": 0.8, "screening": 0.0343, "electrons": "17 σ, 16 π, 4 δ", "spin": 1, "S²": 0.75, "highest_filled_level_eV": -2.43, "dipole_D": 2.72, "starts_tried": 6}, {"distance_Å": 0.9, "screening": 0.025, "electrons": "17 σ, 16 π, 4 δ", "spin": 1, "S²": 0.75, "highest_filled_level_eV": -2.44, "dipole_D": 2.23, "starts_tried": 6}, {"distance_Å": 1.0, "screening": 0.0186, "electrons": "17 σ, 16 π, 4 δ", "spin": 1, "S²": 0.75, "highest_filled_level_eV": -2.36, "dipole_D": 1.37, "starts_tried": 6}, {"distance_Å": 1.1, "screening": 0.0142, "electrons": "17 σ, 16 π, 4 δ", "spin": 1, "S²": 0.75, "highest_filled_level_eV": -2.32, "dipole_D": 1.23, "starts_tried": 6}, {"distance_Å": 1.2, "screening": 0.0111, "electrons": "17 σ, 16 π, 4 δ", "spin": 1, "S²": 0.75, "highest_filled_level_eV": -2.42, "dipole_D": 1.32, "starts_tried": 6}, {"distance_Å": 1.3, "screening": 0.00872, "electrons": "17 σ, 16 π, 4 δ", "spin": 1, "S²": 0.75, "highest_filled_level_eV": -2.69, "dipole_D": 1.41, "starts_tried": 6}, {"distance_Å": 1.4, "screening": 0.0069, "electrons": "17 σ, 16 π, 4 δ", "spin": 1, "S²": 0.75, "highest_filled_level_eV": -3.1, "dipole_D": 1.43, "starts_tried": 5}, {"distance_Å": 1.5, "screening": 0.00544, "electrons": "17 σ, 16 π, 4 δ", "spin": 1, "S²": 0.75, "highest_filled_level_eV": -3.6, "dipole_D": 1.39, "starts_tried": 5}, {"distance_Å": 1.6, "screening": 0.00425, "electrons": "17 σ, 16 π, 4 δ", "spin": 1, "S²": 0.75, "highest_filled_level_eV": -4.14, "dipole_D": 1.31, "starts_tried": 5}, {"distance_Å": 1.8, "screening": 0.00253, "electrons": "17 σ, 16 π, 4 δ", "spin": 1, "S²": 0.75, "highest_filled_level_eV": -5.14, "dipole_D": 1.08, "starts_tried": 5}, {"distance_Å": 2.0, "screening": 0.00145, "electrons": "17 σ, 16 π, 4 δ", "spin": 1, "S²": 0.75, "highest_filled_level_eV": -5.98, "dipole_D": 0.84, "starts_tried": 5}, {"distance_Å": 2.2, "screening": 0.000796, "electrons": "17 σ, 16 π, 4 δ", "spin": 1, "S²": 0.75, "highest_filled_level_eV": -6.63, "dipole_D": 0.61, "starts_tried": 5}, {"distance_Å": 2.4, "screening": 0.000407, "electrons": "17 σ, 16 π, 4 δ", "spin": 1, "S²": 0.75, "highest_filled_level_eV": -7.12, "dipole_D": 0.41, "starts_tried": 5}, {"distance_Å": 2.6, "screening": 0.00018, "electrons": "17 σ, 16 π, 4 δ", "spin": 1, "S²": 0.75, "highest_filled_level_eV": -7.47, "dipole_D": 0.26, "starts_tried": 5}]}, "convergence_with_the_basis": [{"distance_Å": 0.1, "r²SCAN_eV": {"double_zeta": 2566.7, "triple_zeta": 2565.4, "quadruple_zeta": 2565.2}, "triple_over_quadruple_in_%": 0.0}, {"distance_Å": 0.3, "r²SCAN_eV": {"double_zeta": 315.1, "triple_zeta": 314.5, "quadruple_zeta": 314.4}, "triple_over_quadruple_in_%": 0.0}, {"distance_Å": 0.7, "r²SCAN_eV": {"double_zeta": 35.66, "triple_zeta": 35.53, "quadruple_zeta": 35.47}, "triple_over_quadruple_in_%": 0.2}, {"distance_Å": 1.4, "r²SCAN_eV": {"double_zeta": 2.584, "triple_zeta": 2.555, "quadruple_zeta": 2.547}, "triple_over_quadruple_in_%": 0.3}], "against_VASP": {"about": "How close VASP's PAW files can come. These are other runs than those above: r²SCAN without spin and with Fermi smearing of 0.3 eV, for the pair and its atoms, so that both codes treat spin and occupations alike. The values are free energies. VASP had its PBE-made files, a cubic box of 11 Å and the stated cutoff. Its error is against PySCF with all electrons, and includes those of its frozen cores, its overlapping spheres, its cutoff and its box, and that of PySCF's basis. The box's reached 3.5% in tests with Cs, at 3 eV. VASP's error is given as a percentage only where the all-electron repulsion is over 3 eV. A null is a run that didn't converge or finish, as VASP's may not where its spheres overlap far.", "values": [{"distance_Å": 0.35, "all_electrons_eV": 222.5, "VASP_eV": {"H and Kr at 400 eV": 179.0, "H_h_GW and Kr_GW at 900 eV": 184.0}, "error_in_%": {"H and Kr at 400 eV": -19.5, "H_h_GW and Kr_GW at 900 eV": -17.3}}, {"distance_Å": 0.4, "all_electrons_eV": 164.4, "VASP_eV": {"H and Kr at 400 eV": 139.1, "H_h_GW and Kr_GW at 900 eV": 143.0}, "error_in_%": {"H and Kr at 400 eV": -15.4, "H_h_GW and Kr_GW at 900 eV": -13.0}}, {"distance_Å": 0.45, "all_electrons_eV": 124.4, "VASP_eV": {"H and Kr at 400 eV": 108.8, "H_h_GW and Kr_GW at 900 eV": 111.7}, "error_in_%": {"H and Kr at 400 eV": -12.5, "H_h_GW and Kr_GW at 900 eV": -10.2}}, {"distance_Å": 0.5, "all_electrons_eV": 95.41, "VASP_eV": {"H and Kr at 400 eV": 85.54, "H_h_GW and Kr_GW at 900 eV": 87.5}, "error_in_%": {"H and Kr at 400 eV": -10.4, "H_h_GW and Kr_GW at 900 eV": -8.3}}, {"distance_Å": 0.6, "all_electrons_eV": 57.07, "VASP_eV": {"H and Kr at 400 eV": 53.17, "H_h_GW and Kr_GW at 900 eV": 53.74}, "error_in_%": {"H and Kr at 400 eV": -6.8, "H_h_GW and Kr_GW at 900 eV": -5.8}}, {"distance_Å": 0.7, "all_electrons_eV": 34.54, "VASP_eV": {"H and Kr at 400 eV": 33.22, "H_h_GW and Kr_GW at 900 eV": 33.09}, "error_in_%": {"H and Kr at 400 eV": -3.8, "H_h_GW and Kr_GW at 900 eV": -4.2}}, {"distance_Å": 0.8, "all_electrons_eV": 21.22, "VASP_eV": {"H and Kr at 400 eV": 20.89, "H_h_GW and Kr_GW at 900 eV": 20.56}, "error_in_%": {"H and Kr at 400 eV": -1.6, "H_h_GW and Kr_GW at 900 eV": -3.1}}, {"distance_Å": 0.9, "all_electrons_eV": 13.36, "VASP_eV": {"H and Kr at 400 eV": 13.32, "H_h_GW and Kr_GW at 900 eV": 13.03}, "error_in_%": {"H and Kr at 400 eV": -0.3, "H_h_GW and Kr_GW at 900 eV": -2.5}}, {"distance_Å": 1.0, "all_electrons_eV": 8.685, "VASP_eV": {"H and Kr at 400 eV": 8.697, "H_h_GW and Kr_GW at 900 eV": 8.504}, "error_in_%": {"H and Kr at 400 eV": 0.1, "H_h_GW and Kr_GW at 900 eV": -2.1}}, {"distance_Å": 1.1, "all_electrons_eV": 5.806, "VASP_eV": {"H and Kr at 400 eV": 5.824, "H_h_GW and Kr_GW at 900 eV": 5.713}, "error_in_%": {"H and Kr at 400 eV": 0.3, "H_h_GW and Kr_GW at 900 eV": -1.6}}, {"distance_Å": 1.2, "all_electrons_eV": 3.961, "VASP_eV": {"H and Kr at 400 eV": 3.982, "H_h_GW and Kr_GW at 900 eV": 3.919}, "error_in_%": {"H and Kr at 400 eV": 0.5, "H_h_GW and Kr_GW at 900 eV": -1.1}}, {"distance_Å": 1.3, "all_electrons_eV": 2.731, "VASP_eV": {"H and Kr at 400 eV": 2.754, "H_h_GW and Kr_GW at 900 eV": 2.713}}, {"distance_Å": 1.4, "all_electrons_eV": 1.881, "VASP_eV": {"H and Kr at 400 eV": 1.904, "H_h_GW and Kr_GW at 900 eV": 1.874}}, {"distance_Å": 1.5, "all_electrons_eV": 1.28, "VASP_eV": {"H and Kr at 400 eV": 1.301, "H_h_GW and Kr_GW at 900 eV": 1.279}}]}, "run_times": ["a free atom's levels in PySCF, in r²SCAN and then Hartree–Fock, to choose its frozen core, 2 runs (1 atoms): 2 to 3 s each on 16 vCPUs (AMD EPYC, Intel Xeon).", "all-electron runs of a free atom in PySCF: a search of its configurations in r²SCAN, and then LDA, PBE0, ωB97M-V, Hartree–Fock, MP2 and CCSD(T), 2 runs (1 atoms): 9 to 46 s each on 16 vCPUs (AMD EPYC).", "all-electron runs of the pair at each distance in PySCF: a search of its configurations in r²SCAN, and then LDA, PBE0, ωB97M-V, Hartree–Fock, MP2 and CCSD(T) (2 atoms): 751 s on 16 vCPUs (AMD EPYC).", "a search of the pair's configurations, in all-electron Hartree–Fock in PySCF (2 atoms): 43 s on 16 vCPUs (AMD EPYC).", "all-electron r²SCAN single points without spin in PySCF, of the pair and its atoms (2 atoms): 20 s on 16 vCPUs (AMD EPYC)."]}